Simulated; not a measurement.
{"material": "P4/mmm CuAu(001) on Fm-3m NiO(100)", "family": "metals on semiconductors and insulators", "design": {"substrate": "NiO", "film": "CuAu", "fit": 1}, "method": "One abrupt interface between two stoichiometric slabs in vacuum, at 0 K, with the film strained to the substrate. Indices are on the axes of each space group's standard setting. Each crystal was relaxed beforehand in r²SCAN+rVV10 in VASP. The learned potential PET-MAD ranked its faces and endings, and with D3 chose the arrangement, and but for magnetic metals and some other magnets set the film's thinning and inner displacements and each slab's far face, which DFT holds as they are. r²SCAN+rVV10 in our DFT code (PAW, 480 eV, dipole correction) relaxed up to 6 Å on each side of the interface, and the same atoms of each slab alone, for up to three pairs of endings. The values are those of the pair with the highest work of separation less the cost of its two cuts, which is the potential's less what the bare slabs gain in DFT. Band edges are those of the unstrained bulk crystals in HSE06, plus any spin–orbit shift from r²SCAN in VASP, lined up by the atoms' potentials in each slab's middle, and followed to the interface along any field there.", "check_against_measurements": {"summary": "The barriers were compared with published measurements on 249 pairs, whatever face was measured and with a pair's two barriers related by its measured gap, and were 0.45 eV off for electrons and 0.53 for holes (root mean square), with the largest misses on wide gaps. Their differences between two substrates under one metal beat predicting none, though for electrons only narrowly without the gaps of over 5 eV, but those between two metals on one substrate didn't: they were 0.44 eV off against 0.38, though 70% of those measured at 0.2 eV or more had the right sign. The works were compared with those of 62 pairs, mostly from liquid drops on ceramics or glass and then raised by 28% (the median by which the solid metals' calculated surface energies exceed their liquids' measured surface tensions), and were 0.76 J/m² too high on average, most of all on nitrides, SiC and diamond, and their differences were worse than predicting none (1.04 against 0.54 J/m²). The dipole is unchecked. Where two metals' barriers were calculated to differ by 0.65 eV or more, the measured difference was typically a third of that, so a ranking of metals is the calculation's, and may not hold in real contacts. The 25 electron barriers that were calculated at 0.6 eV or less, with 1.5 eV or more for holes, were 0.5 eV too low on average. About a fifth of the library was added after this comparison: most of its magnets, ordered alloys and semimetals, every crystal of over 24 atoms, and those with Pr, Nd or a noble gas. Eleven electron barriers with those metals, seven of them Cr's, were then 0.77 eV off, or 0.43 without Cr on BN, which was 2.2 eV too low. Three more were stopped unfinished.", "properties": {"electron barrier": {"bar": "missed, with an error in a change of substrate of 0.63 eV, against a bar of 0.40 and 1.31 for predicting no change", "least_change_taken_as_resolved": "0.65 eV"}, "hole barrier": {"bar": "missed, with an error in a change of substrate of 0.80 eV, against a bar of 0.40 and 1.71 for predicting no change", "least_change_taken_as_resolved": "0.8 eV"}}, "failed": {"a barrier's change between two metals on one substrate": "an error of 0.44 eV, against a bar of 0.40 and 0.38 for predicting no change", "work of separation": "an error in a change of 1.04 J/m², against a bar of 0.45 and 0.54 for predicting no change"}}, "warnings": ["HSE06 can miss a magnet's gap by over 1 eV. It makes those of iron(III)'s and chromium(III)'s oxides too wide, and those of manganese(II)'s compounds too narrow.", "Nothing tests how far the two crystals would react in time, or whether this interface could be grown. Other faces, endings or oxygen contents can give very different values."], "caution": "Some of these results are doubtful; see the notes after them.", "substrate": {"formula": "NiO", "space_group": "Fm-3m", "face": "(100)", "cells_in_the_ending": 1, "outer_planes_before_relaxing": "Ni₂O₂, Ni₂O₂ at 2.1 Å", "on_the_relaxed_bare_face": "each element's outermost atom lies at a depth of 0.0 Å for O and 0.0 Å for Ni", "space_group_note": "The group is that without the spins. The cell was relaxed in a magnetic order of lower symmetry.", "hse06_gap_eV": 4.63, "r2scan_rvv10_gap_without_spin_orbit_coupling_eV": 2.4, "spin_orbit_coupling_included": false, "bare_ionisation_energy_eV": 6.06, "bare_electron_affinity_eV": 1.44}, "film": {"formula": "CuAu", "space_group": "P4/mmm", "face": "(001)", "cells_in_the_ending": 1, "outer_planes_before_relaxing": "Cu, Au at 1.7 Å", "on_the_relaxed_bare_face": "each element's outermost atom lies at a depth of 0.0 Å for Cu and 1.4 Å for Au", "note": "The lattice lengths are the unstrained crystal's, and the bare levels the strained film's.", "bare_work_function_eV": 4.37}, "fit": "2 cells of CuAu(001) on 1 of NiO(100), with [100] along [011], in 17.2 Å² and 52 atoms; the film is strained by +1.3% and +1.1% in the plane and −2.4% along its normal", "values": {"electron_barrier_eV": 2.21, "hole_barrier_eV": 2.42, "work_of_separation_J_per_m2": 2.22, "shortest_distance_across_A": 2.02, "interface_dipole_eV": 0.73}, "standard_errors": {}, "definitions": {"electron_barrier_eV": "The substrate's conduction edge less the Fermi level.", "hole_barrier_eV": "The Fermi level less the substrate's valence edge.", "work_of_separation_J_per_m2": "The energy to part the interface into two relaxed slabs, with the film still strained.", "shortest_distance_across_A": "The shortest distance between an atom of the substrate and one of the film.", "interface_dipole_eV": "How far joining raises the film's levels against the substrate's, from where a common vacuum level puts them."}, "search": ["the learned potential PET-MAD, with D3's dispersion, relaxed 32 placings of 2 pairs of endings, and has a work of separation of 1.90 J/m² for this one", "NiO ends, before relaxing and in one cell of its face, in Ni₂O₂, Ni₂O₂ at 2.1 Å", "CuAu ends, before relaxing and in one cell of its face, in Cu, Au at 1.7 Å", "the potential has no spin, and was given Mg in place of Ni"], "other_endings": ["in the same DFT with CuAu ending in Au, Cu at 1.7 Å, which ranks 1.06 J/m² behind: electron barrier 2.70 eV, hole barrier 1.93 eV, dipole +0.88 eV and work of separation 1.19 J/m², with a bare work function of 5.02 eV for CuAu and Au–O nearest across (its joined cell's furthest atom, of Ni, moved 0.07 Å)"], "bonding": "shortest distance across 2.02 Å (Cu–O, the film's atom first); contacts within 1.17 times their covalent radii and 0.7 Å of both atoms' shortest: Cu–O 11.6 per nm² at 2.02 Å", "magnetism": ["bulk NiO is antiferromagnetic, with 1.6 µB on Ni, which came lowest from 3 collinear starts in VASP's r²SCAN before it was relaxed, by 170 meV for each magnetic atom; longer and non-collinear orders weren't tried, and the real crystal's may differ", "in our DFT code's spheres, which differ from VASP's, its magnetic atoms nearest the interface have 1.4 µB on Ni, against 1.6 µB on Ni at the bare face; inside the slab they have 1.6 µB on Ni", "NiO's cells are counted as magnetic ones, and its slab's moments needn't cancel", "with spins started as in the bulk, the joined cell has 0.0 µB, and its parts 0.0"], "moments_of_the_structures_atoms_bohr_magnetons": [1.56, 0.06, -1.56, -0.06, 1.58, -0.03, -1.58, 0.03, 1.56, -0.0, -1.57, 0.0, 1.57, -0.0, -1.57, 0.0, 1.57, -0.0, -1.57, 0.0, 1.57, 0.0, -1.57, -0.0, 1.57, -0.0, -1.57, 0.0, 1.57, 0.01, -1.57, -0.01, 1.45, -0.04, -1.45, 0.04, 0.0, -0.0, 0.0, -0.0, -0.0, 0.0, -0.01, 0.0, -0.0, 0.0, -0.0, 0.0, 0.0, -0.0, 0.01, -0.0], "structure": {"cell_A": [[2.936, 0.0, 0.0], [0.0, 5.862, 0.0], [0.0, 0.0, 44.8]], "symbols": "Ni O Ni O Ni O Ni O Ni O Ni O Ni O Ni O Ni O Ni O Ni O Ni O Ni O Ni O Ni O Ni O Ni O Ni O Au Cu Au Cu Au Cu Au Cu Au Cu Au Cu Au Cu Au Cu", "substrate_atoms": 36, "positions_from_the_learned_potential_A": [[2.93, 5.84, 7.22], [1.47, 1.44, 7.21], [2.93, 2.91, 7.22], [1.47, 4.37, 7.21], [1.47, 1.44, 9.32], [2.93, 2.91, 9.34], [1.47, 4.37, 9.32], [2.93, 5.84, 9.33], [2.94, 2.91, 11.42], [1.47, 4.37, 11.44], [2.94, 5.84, 11.42], [1.47, 1.44, 11.44], [1.47, 4.37, 13.53], [0.0, 5.84, 13.53], [1.47, 1.44, 13.53], [0.0, 2.91, 13.53], [0.0, 5.84, 15.6], [1.47, 1.45, 15.6], [0.0, 2.91, 15.6], [1.47, 4.38, 15.6], [1.47, 1.45, 17.68], [0.0, 2.92, 17.68], [1.47, 4.38, 17.68], [0.0, 5.85, 17.68], [0.0, 2.92, 19.79], [1.47, 4.38, 19.77], [0.0, 5.85, 19.79], [1.47, 1.45, 19.77], [1.47, 4.38, 21.88], [0.0, 5.85, 21.88], [1.47, 1.45, 21.88], [0.0, 2.92, 21.88], [0.0, 5.85, 24.04], [1.47, 1.45, 23.95], [0.0, 2.91, 24.04], [1.47, 4.38, 23.95], [0.0, 5.84, 37.59], [1.47, 1.44, 35.98], [0.01, 5.84, 34.3], [1.47, 1.45, 32.64], [0.0, 5.84, 30.97], [1.47, 1.45, 29.31], [0.0, 5.84, 27.66], [1.47, 1.44, 26.06], [0.0, 2.91, 37.59], [1.47, 4.38, 35.98], [0.01, 2.91, 34.3], [1.47, 4.38, 32.64], [0.0, 2.91, 30.97], [1.47, 4.38, 29.31], [0.0, 2.91, 27.65], [1.47, 4.38, 26.06]], "relaxed_positions_A": [[2.93, 5.84, 7.22], [1.47, 1.44, 7.21], [2.93, 2.91, 7.22], [1.47, 4.37, 7.21], [1.47, 1.44, 9.32], [2.93, 2.91, 9.34], [1.47, 4.37, 9.32], [2.93, 5.84, 9.33], [2.94, 2.91, 11.42], [1.47, 4.37, 11.44], [2.94, 5.84, 11.42], [1.47, 1.44, 11.44], [1.47, 4.37, 13.53], [0.0, 5.84, 13.53], [1.47, 1.44, 13.53], [0.0, 2.91, 13.53], [0.0, 5.84, 15.6], [1.47, 1.45, 15.6], [0.0, 2.91, 15.6], [1.47, 4.38, 15.6], [1.47, 1.45, 17.68], [0.0, 2.92, 17.68], [1.47, 4.38, 17.68], [0.0, 5.85, 17.68], [0.0, 2.92, 19.77], [1.47, 4.38, 19.76], [0.0, 5.85, 19.77], [1.47, 1.45, 19.76], [1.47, 4.39, 21.85], [0.0, 5.85, 21.86], [1.47, 1.45, 21.85], [0.0, 2.92, 21.86], [0.0, 5.85, 24.0], [1.47, 1.46, 23.91], [0.0, 2.92, 24.0], [1.47, 4.39, 23.91], [0.0, 5.84, 37.56], [1.47, 1.45, 35.95], [0.0, 5.85, 34.26], [1.47, 1.45, 32.6], [0.0, 5.85, 30.93], [1.47, 1.45, 29.26], [0.0, 5.85, 27.57], [1.47, 1.44, 25.93], [0.0, 2.91, 37.56], [1.47, 4.38, 35.95], [0.0, 2.92, 34.26], [1.47, 4.38, 32.6], [0.0, 2.92, 30.93], [1.47, 4.38, 29.26], [0.0, 2.92, 27.56], [1.47, 4.39, 25.93]], "largest_force_eV_per_A": 0.036}, "notes_on_the_results": {"known_limit": "Against measurements of liquid metals on crystals with a gap, this method's works of separation did worse than predicting no change. They are those of ideal, clean faces, and can be many times the measured ones, above all on diamond, SiC and nitrides. Our DFT code often warns that a k-mesh, which is shifted off Γ, lacks the crystal's symmetry. For 107 bulk crystals with that warning, the HSE06 gaps were within 0.1 eV of VASP's. Its effect on the slabs is untested. ", "warnings": ["The calculated cell of CuAu differs in shape from its measured one by over 5%, so the fit and the strains may not be the real crystal's."]}, "run_times": ["structure search with the learned potential PET-MAD and D3 (52 atoms): 104 s on 16 vCPUs (AMD EPYC).", "r²SCAN+rVV10 potentials and edges of a bulk crystal in our DFT code (4 atoms): 7 s on 16 vCPUs (AMD EPYC).", "HSE06 band edges of a bulk crystal in our DFT code (4 atoms): 9 s on 16 vCPUs (AMD EPYC).", "r²SCAN+rVV10 relaxation of a slab in our DFT code, 5 runs (16 to 52 atoms): 24 to 679 s each on 16 vCPUs (AMD EPYC, Intel Xeon).", "r²SCAN+rVV10 single point of a slab in our DFT code, 5 runs (16 to 52 atoms): 14 to 305 s each on 16 vCPUs (AMD EPYC)."]}